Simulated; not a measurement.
{"material": "Cu(001) on Ta-ended Ta₂N(10−11) (ε-Fe₂N structure)", "family": "metal films on conducting carbides and nitrides", "design": {"metal": "Cu(001)", "substrate": "Ta2N(10-11):Ta"}, "interface": "Cu(001) on Ta-ended Ta₂N(10−11) (ε-Fe₂N structure)", "metal_structure": "fcc", "model": "A clean film on a clean face, at 0 K. It is strained to a common cell with at least six of its atoms to a layer, and never to a smaller one or a multiple of that, even where the two lattices match, so it usually meets the face at many different sites. The work of adhesion is the work to part them, or twice the metal's surface energy if that is less. The contact angle follows from it by the Young–Dupré equation.", "method": "r²SCAN+rVV10 with PAW at 450 eV, in the DFT code. The learned potential PET-MAD searched for the face's reconstruction and the film's placing, and DFT relaxed the lowest that it found, with the ceramic's lower half held and the film's outer layers rigid. There is no dipole correction. Each material's crystal and surface energy, and an insulator's band edges, were calculated once beforehand, and aren't among this design's timed runs.", "check_against_measurements": {"summary": "The work of adhesion was compared with published wetting, mostly read at second hand (Samsonov 1980, Xiao 1996, Nicholas 1998, Frage 2002, and others). Nearly all is of liquid drops, whose works were divided by 0.78, the median ratio of the liquids' measured tensions to the calculated surface energies. Only six pairs on these crystals were scored, too few for a verdict. Changes between Ag, Cu, Co and Ni on TiN were 0.89 J/m² off, against 1.68 for predicting none. The one change of substrate was 2.7 J/m² off, against a single doubtful angle for Co on ZrN, so the least change is supported only for a change of metal. On TiN and TiC, Ag, Cu, Co and Sn came out 0.5 to 1.2 J/m² too high. Pairs that reacted in the laboratory or were disputed were left out, though some are allowed here, such as Co on TiC. The angle was not scored, and the height is unchecked. Those six are all on the rock salt structure. Two that were found later, Cu on Mo₂C and Ag on Ti₂SnC, were missed by 0.1 and 0.2 J/m². The second was calculated to wet fully, so its value is just twice silver's surface energy. The other structures are unchecked, as are films of Sb, Bi and compounds.", "properties": {"work of adhesion": {"bar": "missed, with an error in a change of 1.30 J/m² where at most 0.45 was allowed, on 4 independent changes where 8 were needed", "least_change_taken_as_resolved": "1.5 J/m²"}}}, "warnings": ["This face's ending names its highest atoms, or an ionic crystal's highest cation, which needn't make up its whole outer plane."], "caution": "Some of these results are doubtful; see the notes after them.", "work_of_adhesion_J_per_m2": 4.04, "work_to_part_J_per_m2": 4.11, "work_to_part_before_sides_relax_J_per_m2": 5.11, "work_to_part_by_PET_MAD_J_per_m2": 3.43, "contact_angle_degrees": 0, "metal_surface_energy_J_per_m2": 2.02, "ceramic_surface_energy_mean_of_both_faces_J_per_m2": 3.28, "first_layer_above_highest_ceramic_atom_angstrom": 1.12, "first_layer_to_nearest_ceramic_atom": {"Cu–Ta": {"least_angstrom": 2.45, "mean_angstrom": 2.6}, "Cu–N": {"least_angstrom": 2.07, "mean_angstrom": 3.31}}, "in_the_top_angstrom_of_a_cell_of_the_bare_face": "3 Ta", "area_angstrom2": 106.4, "film_principal_strains": [0.0483, 0.0003], "angle_as_laid_between_film_shortest_in_plane_bond_and_face_shortest_repeat_degrees": 0.0, "k_mesh": [5, 2, 1], "crystals": ["Ta₂N is indexed in P-31m, with a = 5.279 Å, c = 4.921 Å, as DFT relaxed it. It started from the Materials Project's entry mp-1079438, which PET-MAD relaxed first."], "structure_relaxed_by_PET_MAD": {"cell_angstrom": [[1.931, -4.913, 0.0], [17.789, 9.826, 0.0], [0.0, 0.0, 26.938]], "elements": ["Ta", "Ta", "Ta", "Ta", "Ta", "Ta", "Ta", "Ta", "Ta", "N", "N", "N", "Ta", "Ta", "Ta", "N", "N", "N", "Ta", "Ta", "Ta", "N", "N", "N", "Ta", "Ta", "Ta", "Ta", "Ta", "Ta", "Ta", "Ta", "Ta", "Ta", "Ta", "Ta", "N", "N", "N", "Ta", "Ta", "Ta", "N", "N", "N", "Ta", "Ta", "Ta", "N", "N", "N", "Ta", "Ta", "Ta", "Ta", "Ta", "Ta", "Ta", "Ta", "Ta", "Ta", "Ta", "Ta", "N", "N", "N", "Ta", "Ta", "Ta", "N", "N", "N", "Ta", "Ta", "Ta", "N", "N", "N", "Ta", "Ta", "Ta", "Cu", "Cu", "Cu", "Cu", "Cu", "Cu", "Cu", "Cu", "Cu", "Cu", "Cu", "Cu", "Cu", "Cu", "Cu", "Cu", "Cu", "Cu", "Cu", "Cu", "Cu", "Cu", "Cu", "Cu", "Cu", "Cu", "Cu", "Cu", "Cu", "Cu", "Cu", "Cu", "Cu", "Cu", "Cu", "Cu", "Cu", "Cu", "Cu", "Cu", "Cu", "Cu", "Cu", "Cu", "Cu", "Cu", "Cu", "Cu", "Cu", "Cu", "Cu", "Cu", "Cu", "Cu", "Cu", "Cu", "Cu", "Cu", "Cu", "Cu", "Cu", "Cu", "Cu", "Cu"], "positions_angstrom": [[12.248, 3.156, 14.702], [17.713, 8.222, 14.538], [6.956, -1.715, 14.846], [9.553, 2.715, 14.113], [14.901, 7.611, 14.253], [4.251, -2.205, 14.112], [7.294, 1.001, 13.68], [12.624, 5.9, 13.588], [2.047, -3.915, 13.666], [9.377, 0.844, 13.311], [14.71, 5.757, 13.336], [2.174, 0.824, 13.235], [11.501, 0.757, 13.127], [16.829, 5.624, 13.2], [4.312, 0.75, 13.182], [12.981, 2.286, 12.86], [18.282, 7.168, 12.825], [5.743, 2.307, 12.957], [7.21, 3.819, 12.67], [14.467, 3.802, 12.653], [1.949, -1.105, 12.429], [9.359, 3.715, 12.24], [16.593, 3.686, 12.312], [4.096, -1.191, 12.226], [11.52, 3.58, 11.956], [16.775, 8.456, 11.94], [6.243, -1.323, 11.993], [9.149, 1.756, 11.358], [14.48, 6.657, 11.378], [3.9, -3.158, 11.33], [13.463, 1.529, 10.896], [18.753, 6.41, 10.889], [6.249, 1.535, 10.923], [9.184, 4.561, 10.27], [16.394, 4.55, 10.284], [3.914, -0.34, 10.249], [11.331, 4.453, 9.996], [18.548, 4.453, 9.996], [6.046, -0.46, 9.996], [8.183, -0.565, 9.728], [13.469, 4.348, 9.728], [0.966, -0.565, 9.728], [9.654, 0.958, 9.438], [14.94, 5.871, 9.438], [2.437, 0.958, 9.438], [11.115, 2.492, 9.107], [16.401, 7.405, 9.107], [5.829, -2.422, 9.107], [13.24, 2.412, 8.883], [18.526, 7.325, 8.883], [6.024, 2.412, 8.883], [8.162, 2.275, 8.646], [13.448, 7.188, 8.646], [2.876, -2.638, 8.646], [11.168, 5.369, 8.083], [18.385, 5.369, 8.083], [5.882, 0.456, 8.083], [9.98, 0.173, 7.452], [15.266, 5.086, 7.452], [2.764, 0.173, 7.452], [13.033, 3.26, 6.89], [18.319, 8.173, 6.89], [7.748, -1.654, 6.89], [7.951, 3.155, 6.614], [15.168, 3.155, 6.614], [2.665, -1.759, 6.614], [10.087, 3.144, 6.505], [15.373, 8.058, 6.505], [4.801, -1.769, 6.505], [11.641, 4.616, 6.042], [18.858, 4.616, 6.042], [6.356, -0.297, 6.042], [7.845, 1.229, 5.957], [13.131, 6.143, 5.957], [2.559, -3.684, 5.957], [9.898, 1.328, 5.5], [15.183, 6.242, 5.5], [2.681, 1.328, 5.5], [11.942, 1.009, 5.64], [17.228, 5.922, 5.64], [4.726, 1.009, 5.64], [12.868, 0.642, 15.439], [15.106, 0.212, 16.122], [18.679, 1.76, 16.188], [21.509, 2.61, 16.173], [22.132, 4.539, 14.914], [25.502, 5.551, 15.779], [28.112, 5.35, 16.085], [30.49, 6.339, 16.21], [16.464, -2.324, 15.85], [17.393, -0.185, 15.51], [19.832, -0.372, 15.955], [22.26, 0.336, 16.273], [21.976, 8.673, 16.376], [23.096, 6.314, 16.198], [27.209, 7.782, 15.889], [29.564, 8.703, 16.386], [12.622, 0.735, 17.896], [14.965, 1.609, 18.031], [17.132, 2.674, 17.745], [19.596, 3.46, 17.796], [22.021, 4.418, 17.875], [24.379, 5.391, 18.04], [26.655, 6.225, 17.897], [28.947, 7.078, 17.943], [13.732, -1.709, 17.748], [16.061, -0.908, 17.919], [18.248, 0.133, 17.928], [20.584, 1.056, 17.915], [23.061, 1.949, 17.944], [25.417, 2.93, 17.965], [27.657, 3.692, 17.783], [29.9, 4.675, 17.913], [14.281, -0.049, 19.657], [16.625, 0.872, 19.657], [18.969, 1.793, 19.657], [21.314, 2.714, 19.657], [23.658, 3.636, 19.657], [26.002, 4.557, 19.657], [28.346, 5.478, 19.657], [30.69, 6.399, 19.657], [15.246, -2.506, 19.657], [17.59, -1.584, 19.657], [19.935, -0.663, 19.657], [22.279, 0.258, 19.657], [22.692, 6.092, 19.657], [25.037, 7.014, 19.657], [27.381, 7.935, 19.657], [29.725, 8.856, 19.657], [12.626, 0.719, 21.438], [14.97, 1.64, 21.438], [17.314, 2.561, 21.438], [19.659, 3.482, 21.438], [22.003, 4.404, 21.438], [24.347, 5.325, 21.438], [26.691, 6.246, 21.438], [29.036, 7.167, 21.438], [13.591, -1.738, 21.438], [15.936, -0.817, 21.438], [18.28, 0.104, 21.438], [20.624, 1.026, 21.438], [22.968, 1.947, 21.438], [25.312, 2.868, 21.438], [27.657, 3.789, 21.438], [30.001, 4.71, 21.438]]}, "structure_relaxed_by_DFT": {"cell_angstrom": [[1.931, -4.913, 0.0], [17.789, 9.826, 0.0], [0.0, 0.0, 26.938]], "elements": ["Ta", "Ta", "Ta", "Ta", "Ta", "Ta", "Ta", "Ta", "Ta", "N", "N", "N", "Ta", "Ta", "Ta", "N", "N", "N", "Ta", "Ta", "Ta", "N", "N", "N", "Ta", "Ta", "Ta", "Ta", "Ta", "Ta", "Ta", "Ta", "Ta", "Ta", "Ta", "Ta", "N", "N", "N", "Ta", "Ta", "Ta", "N", "N", "N", "Ta", "Ta", "Ta", "N", "N", "N", "Ta", "Ta", "Ta", "Ta", "Ta", "Ta", "Ta", "Ta", "Ta", "Ta", "Ta", "Ta", "N", "N", "N", "Ta", "Ta", "Ta", "N", "N", "N", "Ta", "Ta", "Ta", "N", "N", "N", "Ta", "Ta", "Ta", "Cu", "Cu", "Cu", "Cu", "Cu", "Cu", "Cu", "Cu", "Cu", "Cu", "Cu", "Cu", "Cu", "Cu", "Cu", "Cu", "Cu", "Cu", "Cu", "Cu", "Cu", "Cu", "Cu", "Cu", "Cu", "Cu", "Cu", "Cu", "Cu", "Cu", "Cu", "Cu", "Cu", "Cu", "Cu", "Cu", "Cu", "Cu", "Cu", "Cu", "Cu", "Cu", "Cu", "Cu", "Cu", "Cu", "Cu", "Cu", "Cu", "Cu", "Cu", "Cu", "Cu", "Cu", "Cu", "Cu", "Cu", "Cu", "Cu", "Cu", "Cu", "Cu", "Cu", "Cu"], "positions_angstrom": [[12.299, 3.09, 14.671], [17.759, 8.168, 14.555], [7.002, -1.736, 14.766], [9.598, 2.776, 14.072], [14.914, 7.646, 14.198], [4.293, -2.184, 14.079], [7.312, 1.012, 13.642], [12.634, 5.871, 13.564], [2.041, -3.925, 13.663], [9.379, 0.864, 13.301], [14.703, 5.755, 13.337], [2.171, 0.826, 13.241], [11.481, 0.781, 13.047], [16.817, 5.633, 13.161], [4.314, 0.746, 13.156], [12.993, 2.278, 12.817], [18.283, 7.152, 12.802], [5.756, 2.299, 12.894], [7.208, 3.837, 12.576], [14.471, 3.802, 12.565], [1.955, -1.111, 12.402], [9.35, 3.726, 12.202], [16.601, 3.684, 12.282], [4.085, -1.19, 12.21], [11.52, 3.591, 11.923], [16.795, 8.47, 11.925], [6.235, -1.328, 11.952], [9.173, 1.758, 11.345], [14.508, 6.647, 11.367], [3.923, -3.165, 11.33], [13.47, 1.527, 10.874], [18.753, 6.414, 10.874], [6.25, 1.529, 10.903], [9.18, 4.56, 10.239], [16.395, 4.543, 10.264], [3.913, -0.347, 10.227], [11.331, 4.453, 9.996], [18.548, 4.453, 9.996], [6.046, -0.46, 9.996], [8.183, -0.565, 9.728], [13.469, 4.348, 9.728], [0.966, -0.565, 9.728], [9.654, 0.958, 9.438], [14.94, 5.871, 9.438], [2.437, 0.958, 9.438], [11.115, 2.492, 9.107], [16.401, 7.405, 9.107], [5.829, -2.422, 9.107], [13.24, 2.412, 8.883], [18.526, 7.325, 8.883], [6.024, 2.412, 8.883], [8.162, 2.275, 8.646], [13.448, 7.188, 8.646], [2.876, -2.638, 8.646], [11.168, 5.369, 8.083], [18.385, 5.369, 8.083], [5.882, 0.456, 8.083], [9.98, 0.173, 7.452], [15.266, 5.086, 7.452], [2.764, 0.173, 7.452], [13.033, 3.26, 6.89], [18.319, 8.173, 6.89], [7.748, -1.654, 6.89], [7.951, 3.155, 6.614], [15.168, 3.155, 6.614], [2.665, -1.759, 6.614], [10.087, 3.144, 6.505], [15.373, 8.058, 6.505], [4.801, -1.769, 6.505], [11.641, 4.616, 6.042], [18.858, 4.616, 6.042], [6.356, -0.297, 6.042], [7.845, 1.229, 5.957], [13.131, 6.143, 5.957], [2.559, -3.684, 5.957], [9.898, 1.328, 5.5], [15.183, 6.242, 5.5], [2.681, 1.328, 5.5], [11.942, 1.009, 5.64], [17.228, 5.922, 5.64], [4.726, 1.009, 5.64], [12.81, 0.554, 15.31], [14.969, 0.138, 16.131], [18.532, 1.747, 16.096], [21.572, 2.566, 16.106], [22.15, 4.514, 14.895], [25.492, 5.494, 15.69], [28.132, 5.329, 16.024], [30.486, 6.281, 16.118], [16.505, -2.395, 15.797], [17.272, -0.192, 15.394], [19.816, -0.246, 15.765], [22.266, 0.304, 16.231], [21.976, 8.627, 16.348], [23.121, 6.29, 16.131], [27.245, 7.738, 15.845], [29.603, 8.644, 16.372], [12.662, 0.709, 17.796], [15.009, 1.594, 17.965], [17.143, 2.722, 17.67], [19.595, 3.422, 17.69], [22.032, 4.387, 17.794], [24.401, 5.362, 17.96], [26.658, 6.211, 17.8], [28.972, 7.026, 17.871], [13.759, -1.765, 17.69], [16.097, -0.944, 17.824], [18.26, 0.128, 17.822], [20.584, 1.047, 17.82], [23.088, 1.911, 17.878], [25.435, 2.891, 17.896], [27.664, 3.686, 17.717], [29.914, 4.642, 17.823], [14.304, -0.075, 19.552], [16.648, 0.846, 19.552], [18.993, 1.768, 19.552], [21.337, 2.689, 19.552], [23.681, 3.61, 19.552], [26.025, 4.531, 19.552], [28.37, 5.452, 19.552], [30.714, 6.374, 19.552], [15.27, -2.532, 19.552], [17.614, -1.61, 19.552], [19.958, -0.689, 19.552], [22.302, 0.232, 19.552], [22.716, 6.066, 19.552], [25.06, 6.988, 19.552], [27.404, 7.909, 19.552], [29.748, 8.83, 19.552], [12.649, 0.693, 21.332], [14.994, 1.614, 21.332], [17.338, 2.535, 21.332], [19.682, 3.456, 21.332], [22.026, 4.378, 21.332], [24.37, 5.299, 21.332], [26.715, 6.22, 21.332], [29.059, 7.141, 21.332], [13.615, -1.764, 21.332], [15.959, -0.843, 21.332], [18.303, 0.079, 21.332], [20.647, 1.0, 21.332], [22.992, 1.921, 21.332], [25.336, 2.842, 21.332], [27.68, 3.764, 21.332], [30.024, 4.685, 21.332]]}, "work_of_adhesion_is_capped": "The calculated work to part is larger than the metal's own work of cohesion, so the work of adhesion is the latter. The work to part is the interface's, and a margin of under about 0.1 J/m² doesn't settle which would break first.", "notes_on_the_results": {"warnings": ["The first layer's atoms have moved sideways against one another by 1.1 Å in rms, so that layer has turned or rearranged under the rest of the film, and the results are for that structure. In PET-MAD this placing takes 3.43 J/m² to part, against a median of 3.36 for all 16.", "The ceramic's highest atom, from which the height is taken, is one Ta that stands 0.22 Å higher than the top of the bare face. It needn't have risen alone.", "Relaxed from where they part, the two sides would give 4.46 J/m². The work to part is less, since a side lies lower when it's relaxed as it was first made."]}, "run_times": ["search of a film's placings with PET-MAD (145 atoms): 297 s on 16 vCPUs (AMD EPYC).", "r²SCAN+rVV10 relaxation of a slab, 6 runs (64 to 145 atoms): 68 to 1,463 s each on 16 vCPUs (AMD EPYC, Intel Xeon)."]}